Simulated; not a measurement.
{"formula": "Ba2CaIr3O12", "space_group": "C2/m", "property": "orbital make-up of the electronic states", "method": {"name": "r²SCAN, with Löwdin's projections of the states", "program": "our DFT code", "known_error": "In our tests on 61 crystals, our DFT code and VASP agreed within 0.05 eV on a centre and 1 point on a share nine times in ten, but another choice of orbitals often changes a share by 10 to 60% of itself, and typically moves a centre by 0.1 eV, or by 0.3 for an early metal's d and 0.7 for a metal's p."}, "notes": ["Our DFT code projects the states on free atoms' orbitals, made orthogonal by Löwdin's method, and our own script averages over energy, so counts and shares are approximate.", "A shell's centre is the mean energy of the middle 80% of its filled states, over all its element's atoms, and its marks are the means around their 10% and 90% points. Its count includes its share of the bonds, so a formally empty shell has one too.", "What a shell has below the lowest energy that is counted, as in the 2s bands of N, O and F, is left out, so its count can be short.", "Energies are from the Fermi level, and states are counted down to −12 eV, or −17 for Ba 5p. A shell may have gaps between its marks, so its centre is a mean and needn't be a level. Weight in a distant band can pull a mark far out, and the centre too.", "Densities of states are of both spins, and are converged to about 5%, except beside narrow peaks and in dips. Those at the Fermi level are averaged over about 0.1 eV, so beside a steep edge they take in its tail.", "The rest of the states lies in shells that aren't named, such as most elements' outer s, or in no orbital, as between the atoms. Most metals' empty p shells aren't projected on, so their neighbours' counts and shares take in part of that weight.", "The empty d shells of Ba and Ca are projected on for the shares, and not for the counts.", "The d shells of Ba and Ca are wide enough to take in part of the neighbours' states, so their weight at the Fermi level can be too high.", "These states are calculated without spin–orbit coupling, which would split Ba 5p and Ir 5d.", "The remaining notes are on the crystal's structure and ground state.", "Without a U, r²SCAN can turn an insulating oxide or halide with moments into a metal.", "The magnetic orders were compared without spin–orbit coupling, which is strong on Ir, and can change which is lowest.", "r²SCAN can give a metal moments that are too large, or that the real one lacks, and can choose the wrong order."], "caution": "The crystal's structure or ground state is in some doubt; see the notes after the results.", "values": {"filled_shells": {"Ba 5p": {"electrons_per_atom": 5.9, "centre_eV": -11.73, "lower_mark_eV": -11.9, "upper_mark_eV": -11.1}, "Ir 5d": {"electrons_per_atom": 6.1, "centre_eV": -4.88, "lower_mark_eV": -7.5, "upper_mark_eV": -0.5}, "O 2p": {"electrons_per_atom": 4.9, "centre_eV": -3.36, "lower_mark_eV": -6.8, "upper_mark_eV": -1.1}}, "states_at_the_fermi_level_per_eV_per_atom": 0.21, "mean_states_per_eV_per_atom_in_ranges_from_the_fermi_level": {"−1.5 to 0 eV": 0.5, "−0.3 to 0 eV": 0.51, "0 to 0.3 eV": 0.23, "0 to 1.5 eV": 0.33}, "shares_at_the_fermi_level_percent": {"O 2p": 53, "Ir 5d": 42, "Ba 5d": 2, "Ca 3d": 1, "the rest": 3}, "states_at_the_fermi_level_per_eV_per_atom_of_its_element": {"Ba 5d": 0.038, "Ca 3d": 0.025, "Ir 5d": 0.54, "O 2p": 0.17}}, "structure": {"cell": {"a": 11.936, "b": 7.135, "c": 7.17, "beta": 124.66}, "sites": [["Ba", "4i", 0.4015, 0, 0.643], ["Ca", "2a", 0, 0, 0], ["Ir", "2c", 0, 0, 0.5], ["Ir", "4e", 0.25, 0.25, 0], ["O", "4i", 0.1107, 0, 0.3923], ["O", "4i", 0.2276, 0, 0.0808], ["O", "8j", 0.1004, 0.2233, 0.6873], ["O", "8j", 0.1276, 0.3125, 0.0692]], "relaxed_in": "r²SCAN", "starting_structure": "a calculated one from the Alexandria database"}, "ground_state": {"method": "r²SCAN", "program": "our DFT code", "energy_above_hull_meV_per_atom": 61, "magnetic_order": "ferromagnetic", "kind_of_order_is_decided_in_this_method": false}, "notes_on_the_results": {"notes": ["Within 1.5 eV of the Fermi level the density of states, per eV and atom and averaged over about 0.1 eV, is highest (0.81) at the lower end of that range. Within 1.5 eV of the Fermi level it is lowest (0.012) at the upper end of that range.", "The remaining notes are on the crystal's structure and ground state.", "The crystal's relaxation began in space group R-3m with 18 atoms in the primitive cell, and didn't keep that symmetry.", "The magnetic order is undecided, since an order that lay near or below parallel spins in rougher runs has no final run on this structure.", "Spin–orbit coupling takes the ground state's density of states at the Fermi level from 0.21 to 0.30 per eV per atom."]}, "run_times": {"this_property": ["Our DFT code, r²SCAN single point with density of states, 2 runs (72 atoms, 75 k-points, 600-point k-mesh for the density of states, spin-polarised): 30 to 34 min each on 16 vCPUs (AMD EPYC).", "Of these, the runs added for the analysis of the shells (methods run: r²SCAN) used 8.1 vCPU-hours.", "Of these, the runs added for the analysis of the Fermi level (methods run: r²SCAN) used 9.0 vCPU-hours.", "A calculation may also rest on runs that weren't added for it."]}}